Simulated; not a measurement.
{"material": "amorphous SiO₂/largely crystalline HfO₂ with an oxide layer of 75% Ti and 25% Nb", "family": "dipole layers between amorphous silica and largely crystalline hafnia", "design": {"dopant": "Ti", "codopant": "Nb", "share": 25}, "added_cations_1e14_per_cm2": {"Nb": 1.81, "Ti": 5.44}, "method": "Learned potentials made this structure. NEP89 quenched the two films, and PET-MAD relaxed them, and then, with every mass set to 25 u, melted the middle of the stack at 5000 K, held it at 3200 K for 4.5 ps, cooled it to 1400 K in 9 ps and then to 100 K, and relaxed it. r²SCAN at 500 eV (PAW, Γ point, dipole correction) then relaxed it for up to 12 steps, towards 0.12 eV/Å. Atoms tagged 0 stayed where the potentials put them, and those tagged 2 moved as one body. The undoped stacks' and crystalline oxides' values were calculated beforehand in the DFT code, with the same PAW files. A threshold shift is the vacuum step of a blank, which is the same stack with a layer of HfO₂, less this stack's.", "check_against_measurements": "This method missed its check: for six elements, differences between mean shifts were 0.32 V off, where 0.25 was allowed and predicting no change gives 0.44. That supports a large change's direction, and not its size. The other quantities are unchecked. No measured shift was compared for Nb. Measured with Ti alone, in other stacks: about +0.25 V for 1 nm of its oxide (Maeng et al., Applied Physics Letters 96, 082905, 2010).", "limits": "There is no silicon channel, gate metal or fixed charge, and the layer was put at the interface by hand. The potentials have no explicit long-range electrostatics. PET-MAD's energies favour large dipoles more than r²SCAN's do, so it probably exaggerates differences between layers. The slab's free faces can set its gap. The melt's height is fixed by an assumed volume for each oxide, which the added thickness mostly repeats.", "note": "This is one small glass. Its step scatters from glass to glass by 0.6 to 1.2 V, depending on the layer, so only the mean of many is a prediction. A state's shares are as the DFT code divides it among the atoms, and another division would give other shares.", "zero_of_the_shifts": "The blank only adds HfO₂ to HfO₂, which should shift nothing, yet its vacuum step lies 0.26 ± 0.05 V from that of the stack with no layer, for an unknown cause. So the zero of these shifts is unsure by about that much, and those from the blank were mostly more negative than the measured ones. This layer's mean shift is negative from the blank and positive from the stack with no layer, so the calculation doesn't show which way it moves a threshold.", "threshold_shift_of_all_cells_V": {"mean": -0.107, "standard_error": 0.066, "cells": 125, "mean_from_the_stack_with_no_layer": 0.155}, "r2SCAN": {"vacuum_step_hafnia_less_silica_eV": -0.888, "slab_gap_eV": 2.47, "highest_filled_state_shares": {"O": 0.92, "Si": 0.0, "Hf": 0.08, "Ti": 0.0, "Nb": 0.0}, "lowest_empty_state_shares": {"O": 0.2, "Si": 0.01, "Hf": 0.0, "Ti": 0.75, "Nb": 0.04}, "threshold_shift_V": -0.478, "largest_force_left_eV_per_angstrom": 0.518, "dopants": {"Nb": {"effective_coordination_number": 5.73, "oxygen_bond_angstrom": 1.983, "share_of_its_oxygens_on_Si": 0.46, "share_of_its_oxygens_on_Hf": 0.54}, "Ti": {"effective_coordination_number": 4.02, "oxygen_bond_angstrom": 1.846, "share_of_its_oxygens_on_Si": 0.4, "share_of_its_oxygens_on_Hf": 0.4}}, "Si_O_Si_bridges": 41, "oxygens_on_one_Si": 14, "O_O_bonds": 0}, "structure_from_the_learned_potentials": {"cell_angstrom": [10.5, 10.5, 29.0], "elements": "O O O O O Si Si O Si Si Si Si O O O O O O Si O O O Si O Si Si O Si Si O O O O O O Si O O O O Si O O O O Si Si Si O O O Si Si Si O O O O O O O Si O O O Si O O Si Si O O Hf O O O Hf Hf O O O O Hf O O Hf O O Hf O Hf O O O Hf O O O O O Hf Hf O O O O O O O Hf O O O O O O O Hf Hf Hf Hf O O O O O Hf O O Hf Hf O O Hf Hf O O Hf Hf O Hf Hf O O O O O Ti O Ti O O O O O Ti O O O Ti Nb O O Ti Nb Ti O O O", "tags": "0001110111010010110000111011001110100011000101001010110000100111100011111221121121211121112222111222211222222112111211222111222222121121121112211111111111111111111111111", "positions_angstrom": [[0.65, 7.372, 8.587], [7.923, 1.244, 8.815], [8.606, 9.774, 5.802], [3.437, 4.006, 13.221], [2.322, 0.04, 11.336], [7.52, 6.932, 9.984], [7.054, 9.508, 6.245], [6.47, 8.005, 10.561], [7.945, 2.858, 9.181], [5.06, 7.891, 11.362], [3.577, 5.791, 7.177], [5.409, 0.333, 11.457], [9.646, 9.429, 8.11], [1.666, 3.479, 5.25], [8.991, 7.585, 10.107], [0.365, 2.667, 7.349], [8.802, 9.568, 13.158], [2.025, 5.914, 11.146], [6.63, 6.561, 6.98], [2.725, 1.775, 6.872], [2.504, 6.864, 6.578], [7.392, 6.573, 8.425], [9.808, 2.506, 11.591], [1.936, 1.847, 13.266], [6.042, 4.425, 10.864], [6.426, 0.661, 8.553], [5.516, 0.502, 9.863], [4.989, 3.91, 13.653], [10.016, 9.482, 6.542], [9.395, 3.806, 5.478], [8.989, 3.191, 10.375], [7.198, 5.565, 10.784], [4.769, 9.399, 11.82], [0.58, 0.2, 6.359], [8.978, 1.762, 12.763], [1.262, 1.297, 7.362], [8.175, 3.65, 7.791], [7.003, 2.709, 5.551], [6.492, 3.267, 9.819], [3.94, 7.384, 10.294], [0.353, 3.848, 6.202], [1.536, 0.612, 8.79], [5.041, 6.431, 7.269], [2.919, 10.192, 13.948], [3.737, 4.37, 6.432], [2.211, 6.286, 15.602], [5.783, 1.675, 5.861], [3.136, 2.977, 5.867], [6.004, 3.922, 12.398], [4.432, 2.27, 5.134], [0.112, 9.409, 19.13], [7.929, 3.869, 6.204], [3.303, 5.883, 10.137], [1.112, 0.22, 10.305], [6.676, 9.743, 7.818], [6.801, 7.912, 6.075], [5.627, 1.62, 7.495], [6.175, 0.134, 5.419], [0.222, 3.652, 12.338], [0.434, 5.36, 6.819], [0.163, 8.031, 6.125], [10.112, 8.397, 9.278], [0.382, 9.275, 10.388], [4.333, 1.323, 12.169], [6.769, 6.5, 16.285], [0.928, 6.899, 7.031], [2.892, 5.455, 8.609], [7.207, 5.324, 6.094], [8.036, 0.498, 13.193], [2.927, 0.686, 12.686], [4.537, 4.883, 10.503], [0.702, 6.255, 16.183], [0.182, 0.908, 18.384], [1.596, 0.134, 21.854], [10.34, 8.239, 23.864], [6.618, 2.778, 16.618], [8.664, 5.52, 19.656], [3.343, 1.55, 22.337], [2.855, 7.76, 15.372], [10.036, 4.087, 19.837], [6.845, 0.18, 23.808], [0.782, 8.342, 13.611], [10.341, 6.799, 22.34], [1.484, 4.965, 18.521], [2.231, 10.477, 18.318], [10.314, 7.693, 17.447], [5.092, 7.913, 22.05], [4.424, 3.944, 18.092], [4.279, 0.033, 18.066], [6.258, 8.572, 15.007], [5.093, 9.387, 23.439], [8.604, 5.385, 21.854], [3.342, 0.181, 23.81], [8.589, 7.911, 22.052], [0.146, 4.148, 17.226], [1.832, 7.526, 18.257], [6.747, 9.273, 20.218], [6.839, 8.239, 23.866], [5.092, 2.665, 22.047], [6.844, 5.43, 23.809], [5.093, 4.136, 23.437], [1.436, 3.367, 19.964], [9.864, 7.146, 20.108], [10.345, 5.43, 23.814], [3.343, 5.432, 23.812], [3.343, 8.241, 23.864], [8.604, 0.133, 21.854], [1.595, 5.384, 21.855], [10.345, 0.179, 23.812], [2.033, 8.858, 19.683], [1.348, 2.587, 18.076], [8.593, 2.662, 22.052], [8.392, 8.3, 18.09], [3.398, 7.03, 20.172], [3.291, 4.415, 20.142], [1.592, 7.912, 22.053], [0.656, 9.37, 16.32], [5.887, 4.783, 17.024], [3.341, 6.801, 22.339], [6.84, 6.8, 22.34], [1.593, 9.386, 23.439], [7.435, 0.731, 14.676], [6.839, 2.494, 20.309], [6.963, 6.646, 20.244], [5.097, 0.138, 21.853], [10.345, 2.989, 23.861], [8.593, 9.385, 23.439], [6.841, 2.991, 23.863], [1.596, 2.662, 22.05], [1.595, 4.135, 23.439], [5.426, 7.917, 19.642], [3.345, 2.99, 23.863], [3.279, 1.868, 20.229], [8.631, 9.136, 19.975], [6.842, 1.552, 22.338], [9.446, 5.755, 17.763], [0.858, 3.591, 15.326], [8.596, 4.136, 23.438], [4.851, 2.978, 19.867], [0.239, 1.592, 20.195], [7.567, 2.208, 18.461], [10.344, 1.549, 22.337], [5.094, 5.386, 21.853], [7.239, 4.372, 18.481], [3.978, 9.388, 19.73], [5.475, 5.013, 14.773], [10.01, 6.462, 12.661], [6.113, 6.895, 14.266], [0.206, 1.404, 10.865], [1.792, 9.149, 14.943], [8.602, 0.481, 18.831], [1.884, 5.748, 14.03], [7.692, 6.879, 13.518], [5.045, 6.356, 18.268], [5.082, 2.483, 14.38], [7.074, 8.23, 16.613], [4.7, 0.396, 16.151], [5.062, 6.992, 12.713], [9.398, 2.537, 17.49], [5.965, 1.458, 15.491], [1.597, 3.637, 13.647], [8.988, 8.005, 15.642], [3.212, 5.465, 16.533], [9.192, 7.923, 13.835], [3.24, 5.68, 18.67], [1.17, 6.763, 12.588], [5.497, 1.473, 18.568], [5.681, 8.915, 17.766], [6.862, 0.522, 12.086]]}, "structure_after_r2SCAN": {"cell_angstrom": [10.5, 10.5, 29.0], "elements": "O O O O O Si Si O Si Si Si Si O O O O O O Si O O O Si O Si Si O Si Si O O O O O O Si O O O O Si O O O O Si Si Si O O O Si Si Si O O O O O O O Si O O O Si O O Si Si O O Hf O O O Hf Hf O O O O Hf O O Hf O O Hf O Hf O O O Hf O O O O O Hf Hf O O O O O O O Hf O O O O O O O Hf Hf Hf Hf O O O O O Hf O O Hf Hf O O Hf Hf O O Hf Hf O Hf Hf O O O O O Ti O Ti O O O O O Ti O O O Ti Nb O O Ti Nb Ti O O O", "tags": "0001110111010010110000111011001110100011000101001010110000100111100011111221121121211121112222111222211222222112111211222111222222121121121112211111111111111111111111111", "positions_angstrom": [[0.65, 7.372, 8.587], [7.923, 1.244, 8.815], [8.606, 9.774, 5.802], [3.82, 4.287, 13.214], [2.462, 0.191, 11.264], [7.516, 6.976, 9.963], [7.054, 9.508, 6.245], [6.254, 7.914, 10.348], [8.0, 2.844, 9.16], [5.039, 7.873, 11.416], [3.577, 5.791, 7.177], [5.516, 0.289, 11.443], [9.646, 9.429, 8.11], [1.666, 3.479, 5.25], [8.919, 7.769, 10.103], [0.365, 2.667, 7.349], [9.168, 9.872, 12.911], [2.163, 5.421, 11.222], [6.63, 6.561, 6.98], [2.725, 1.775, 6.872], [2.504, 6.864, 6.578], [7.392, 6.573, 8.425], [9.854, 2.627, 11.563], [2.211, 2.457, 12.49], [6.23, 4.442, 10.833], [6.426, 0.661, 8.553], [5.52, 0.428, 9.841], [5.322, 3.976, 13.634], [10.016, 9.482, 6.542], [9.395, 3.806, 5.478], [9.106, 3.214, 10.249], [7.378, 5.59, 10.777], [4.8, 9.393, 11.867], [0.58, 0.2, 6.359], [8.894, 2.014, 12.714], [1.262, 1.297, 7.362], [8.175, 3.65, 7.791], [7.003, 2.709, 5.551], [6.561, 3.261, 9.786], [3.599, 7.358, 10.685], [0.353, 3.848, 6.202], [1.536, 0.612, 8.79], [5.041, 6.431, 7.269], [2.876, 10.952, 13.914], [3.737, 4.37, 6.432], [2.798, 6.766, 15.177], [5.783, 1.675, 5.861], [3.136, 2.977, 5.867], [6.236, 3.85, 12.312], [4.432, 2.27, 5.134], [0.839, 9.285, 18.871], [7.929, 3.869, 6.204], [3.353, 5.742, 10.171], [1.159, 0.277, 10.333], [6.676, 9.743, 7.818], [6.801, 7.912, 6.075], [5.627, 1.62, 7.495], [6.175, 0.134, 5.419], [0.17, 3.848, 12.222], [0.434, 5.36, 6.819], [0.163, 8.031, 6.125], [10.142, 8.435, 9.291], [0.549, 9.247, 10.378], [4.579, 1.423, 12.089], [7.629, 6.554, 15.883], [0.928, 6.899, 7.031], [2.892, 5.455, 8.609], [7.207, 5.324, 6.094], [8.146, 0.624, 13.104], [3.044, 1.113, 12.47], [4.78, 5.022, 10.384], [1.273, 6.866, 15.686], [0.954, 0.722, 17.832], [2.438, 0.024, 21.325], [11.182, 8.13, 23.336], [7.555, 2.997, 16.081], [9.408, 5.381, 19.191], [4.185, 1.441, 21.809], [3.421, 8.272, 15.051], [10.763, 3.921, 19.253], [7.686, 0.071, 23.28], [1.244, 8.749, 13.388], [11.183, 6.69, 21.812], [2.218, 4.867, 17.958], [2.92, 10.379, 18.102], [11.012, 7.56, 17.38], [5.933, 7.804, 21.522], [5.169, 3.988, 17.45], [4.917, 0.156, 17.987], [6.648, 8.557, 14.754], [5.934, 9.277, 22.91], [9.445, 5.276, 21.326], [4.184, 0.072, 23.282], [9.431, 7.802, 21.524], [0.85, 4.001, 16.717], [2.561, 7.455, 17.948], [7.458, 9.22, 19.859], [7.68, 8.13, 23.338], [5.934, 2.556, 21.518], [7.686, 5.32, 23.281], [5.934, 4.027, 22.909], [2.161, 3.265, 19.401], [10.749, 6.9, 19.554], [11.187, 5.321, 23.286], [4.184, 5.322, 23.283], [4.185, 8.132, 23.336], [9.445, 0.024, 21.326], [2.436, 5.274, 21.326], [11.186, 0.07, 23.283], [2.759, 8.762, 19.411], [2.09, 2.458, 17.536], [9.434, 2.553, 21.523], [9.072, 8.2, 17.755], [4.2, 6.868, 19.699], [4.058, 4.254, 19.562], [2.434, 7.802, 21.525], [1.088, 9.834, 16.207], [6.767, 4.812, 16.567], [4.183, 6.692, 21.811], [7.682, 6.691, 21.812], [2.434, 9.277, 22.911], [7.527, 0.678, 14.599], [7.593, 2.151, 19.771], [7.765, 6.585, 19.743], [5.939, 0.028, 21.325], [11.186, 2.88, 23.333], [9.435, 9.276, 22.911], [7.682, 2.881, 23.335], [2.437, 2.553, 21.522], [2.437, 4.026, 22.91], [6.182, 7.847, 19.181], [4.186, 2.88, 23.335], [4.415, 1.655, 19.518], [9.305, 9.222, 19.54], [7.683, 1.443, 21.81], [10.146, 5.607, 17.265], [1.366, 4.089, 14.784], [9.438, 4.026, 22.91], [5.776, 3.079, 19.27], [1.057, 1.505, 19.72], [8.402, 2.171, 17.902], [11.186, 1.44, 21.809], [5.935, 5.277, 21.324], [7.838, 4.217, 18.303], [4.695, 9.25, 19.425], [6.06, 5.097, 14.578], [10.637, 6.879, 12.217], [6.721, 6.937, 14.006], [0.169, 1.364, 10.942], [2.182, 9.562, 14.802], [9.365, 0.399, 18.339], [2.474, 6.322, 13.581], [8.233, 7.11, 13.107], [5.792, 6.354, 17.772], [5.325, 2.631, 14.495], [7.743, 8.331, 16.246], [4.898, 0.42, 16.012], [5.382, 6.95, 12.676], [10.186, 2.369, 16.899], [6.237, 1.559, 15.59], [1.903, 4.233, 13.005], [9.441, 8.414, 15.226], [3.742, 5.825, 16.056], [9.675, 8.243, 13.481], [3.961, 5.666, 18.1], [1.742, 7.347, 12.198], [6.402, 1.589, 17.688], [6.431, 9.022, 17.459], [7.011, 0.4, 11.974]]}, "run_times": ["melt and quench of 2 cells with the learned potential PET-MAD, 64 runs (169 atoms): 2,472 to 5,498 s each on 4 vCPUs (AMD EPYC, Intel Xeon).", "r²SCAN relaxation, 127 runs (169 atoms): 113 to 826 s each on 16 vCPUs (AMD EPYC, Intel Xeon).", "HSE06 single point, 4 runs (169 atoms): 507 to 950 s each on 16 vCPUs (AMD EPYC, Intel Xeon)."]}